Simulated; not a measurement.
{"formula": "PbSe", "space_group": "Cm", "property": "refractive index and optical absorption", "method": {"name": "r²SCAN with spin–orbit coupling, by independent particles, with the shift that would give HSE06's gap without the coupling, and without excitons, local fields or phonons", "program": "dft", "known_error": "In our tests it missed 15 measured gaps of compounds of Tl, Pb or Bi by 0.4 eV on average, mostly too low, and eight refractive indices were 4% too high."}, "notes": ["Each transition is smeared by 0.1 eV, which limits how well an onset is placed.", "The remaining notes are on the crystal's structure and ground state.", "Without spin–orbit coupling, the gap in r²SCAN+rVV10 of a compound of Pb, Bi or Po can be far wider than the real one, as it is in PbTe and Bi₂Te₃.", "With spin–orbit coupling a gap in r²SCAN+rVV10 is usually too narrow, so it needn't be nearer the real one than the gap without."], "structure": {"cell": {"a": 11.742, "b": 4.222, "c": 8.009, "beta": 116.09}, "sites": [["Pb", "2a", 0, 0, 0], ["Pb", "2a", 0.1519, 0, 0.6566], ["Pb", "2a", 0.3314, 0, 0.2956], ["Se", "2a", 0.4095, 0, 0.7272], ["Se", "2a", 0.5954, 0, 0.3771], ["Se", "2a", 0.7672, 0, 0.02]], "relaxed_in": "r²SCAN+rVV10", "starting_structure": "a calculated one from the Alexandria database"}, "values": {"refractive_index_at_long_wavelengths": 3.66, "electronic_permittivity": 13.4, "refractive_index_at_589_nm": 4.5, "refractive_index_at_589_nm_by_polarisation": {"along b": 4.42, "at 20° from a": 4.4, "at 46° from c": 4.66}, "birefringence_at_long_wavelengths": 0.374, "birefringence_at_589_nm": 0.263, "abbe_number": null, "onset_of_direct_absorption_at_1_per_μm_eV": 1.1, "onset_above_band_gap_eV": 0.14, "onset_of_direct_absorption_at_10_per_μm_eV": 1.74, "direct_absorption_at_589_nm_per_μm": 25, "efficiency_of_an_ideal_solar_cell_0.5_μm_thick_by_direct_absorption_percent": 27.2}, "measured": ["Measured on PbSe (Fm-3m): electronic permittivity 22.9 (low temperature).", "Measured on PbSe (Fm-3m): electronic permittivity 22.9.", "Measured on PbSe (cubic, Fm-3m): electronic permittivity 24.", "Measured on PbSe (Fm-3m): refractive index 4.6 (at 3000 nm).", "Measured on PbSe (Fm-3m): refractive index 4.65 (at 1240 nm).", "Measured on PbSe (NaCl-type, Fm-3m): refractive index 4.54 (at 6000 nm).", "Measured on PbSe (Fm-3m): refractive index 4.74 (at 10420 nm)."], "ground_state": {"method": "r²SCAN+rVV10", "program": "dft", "energy_above_hull_meV_per_atom": 77, "magnetic_order": "none"}, "notes_on_the_results": {"notes": ["Every transition is moved up by 0.14 eV, which without the coupling would make the least direct gap 1.44 eV, as in HSE06. The coupling narrows r²SCAN's least direct gap by 0.48 eV, to 0.82 eV, which the shift makes 0.96 eV. It narrows r²SCAN's band gap by 0.44 eV, and the same change turns the 1.40 eV in HSE06 into 0.95 eV.", "Some polarisation reaches 1 per μm at 1.04 eV, and at 1.29 eV all of them do, a spread of 0.25 eV. The first polarisation lies nearly perpendicular to the ab plane and the last at 5° from a, 75° apart.", "Up to 8 eV, the mean ε₂, smoothed by 0.1 eV, has a peak of 19 at 2.9 eV.", "Light of 589 nm lies above the direct gap, so the index there is the real part of a complex one, which we haven't tested and which can change fast with the wavelength. The mean index doesn't rise from 656 nm to 486, where it is 4.55 and 4.44, so it has no Abbe number.", "Sunlight (AM1.5G) offers 50.7 mA/cm² above the band gap of 0.95 eV, of which a film 500 nm thick on a mirror, with no reflection at its front, absorbs 44.6. With only the radiative loss of a perfect absorber with that gap, a film's efficiency would be 27.2%.", "Without the coupling, by the same functional and shift, absorption would reach 1 per μm at 1.55 eV, which is 0.15 eV above its band gap of 1.40 eV; the spread between polarisations would be 0.17 eV; at 589 nm the absorption would be 8.7 per μm and the index 4.44; a film's efficiency would be 28.3%.", "The remaining notes are on the crystal's structure and ground state.", "The crystal lies 77 meV per atom above another structure of this formula, a measured one (COD 9011360) in space group Fm-3m."]}, "run_times": {"this_property": ["r²SCAN single point, 2 runs (6 atoms): 9 s (60 k-points) and 20 s (240 k-points) on 4 vCPUs (AMD EPYC).", "r²SCAN single point with band energies, 4 runs (6 atoms, 60 k-points): from 11 s (bands at 25 k-points) to 23 s (bands at 106 k-points) on 4 vCPUs (AMD EPYC), summing to 62 s.", "HSE06 single point with band energies (6 atoms, 108 k-points, bands at 10 k-points): 32 s on 16 vCPUs (AMD EPYC).", "r²SCAN+SOC single point with band energies (6 atoms, 60 k-points, with a search for the band edges over many further k-points): 13 s on 16 vCPUs (AMD EPYC).", "r²SCAN+SOC single point with independent-particle optics (6 atoms, 300 k-points, 2,400-point k-mesh for the optics, 154 bands): 5.7 min on 16 vCPUs (AMD EPYC).", "r²SCAN single point with independent-particle optics (6 atoms, 300 k-points, 2,400-point k-mesh for the optics, 77 bands): 59 s on 16 vCPUs (AMD EPYC).", "r²SCAN single point with independent-particle optics (6 atoms, 108 k-points, 77 bands, k·p interpolation between the k-points): 46 s on 4 vCPUs (AMD EPYC).", "Together these used 2.1 vCPU-hours."]}}